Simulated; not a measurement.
{"formula": "LaPt3Ga6", "space_group": "P2_1/m", "property": "relaxed structure and formation energy", "method": {"name": "r²SCAN", "program": "our DFT code", "known_error": "On alloys and other crystals with few anions or none in our tests, it missed measured formation enthalpies by 0.05 eV per atom and volumes by 1.5% on average. Its competing phases and elements may have used any of our builds. Put on one zero, their energies agreed within 0.13 meV per atom in nine of ten, but about one magnetic run in fifty ended in another state."}, "notes": ["A learned potential took the relaxation's first steps, and DFT finished it. No distortion of lower symmetry was looked for, except any that an order of spins or orbitals brings, so the crystal may be unstable against one.", "The values with spin–orbit coupling rest on a further run, with no atom moved. All the others leave it out. In our tests on six compounds, our DFT code and VASP differed by 0.01 eV per atom on average in the coupling's effect on the formation energy.", "The hull is built from a list of measured and predicted phases of these elements, in the same method. Most of those were relaxed by a learned potential and then loosely by DFT, which in a few left the potential's cell as it was.", "In our tests the cohesive energies of 22 transition metals missed by 0.4 eV per atom on average, and a compound carries its elements' errors in proportion.", "The states at the Fermi level are averaged over about 0.1 eV.", "A label such as Pt1 counts that element's sites, in the structure's order.", "The formation energy is relative to double hcp La, fcc Pt and α-Ga.", "Our list of phases has no other structure of this formula, so none was compared."], "structure": {"cell": {"a": 8.945, "b": 4.326, "c": 9.41, "beta": 92.53}, "sites": [["La", "2e", 0.0542, 0.25, 0.2977], ["Pt", "2e", 0.1784, 0.25, 0.9012], ["Pt", "2e", 0.4033, 0.25, 0.16], ["Pt", "2e", 0.7174, 0.25, 0.483], ["Ga", "2e", 0.1868, 0.25, 0.6236], ["Ga", "2e", 0.4285, 0.25, 0.4324], ["Ga", "2e", 0.463, 0.25, 0.9031], ["Ga", "2e", 0.6922, 0.25, 0.2097], ["Ga", "2e", 0.7034, 0.25, 0.7496], ["Ga", "2e", 0.8969, 0.25, 0.9643]], "relaxed_in": "r²SCAN", "before_relaxation": {"source": "a calculated one from the Alexandria database", "space_group": "P2_1/m", "cell": {"a": 9.015, "b": 4.354, "c": 9.499, "beta": 93.03}, "sites": [["La", "2e", 0.055, 0.25, 0.2967], ["Pt", "2e", 0.1774, 0.25, 0.8999], ["Pt", "2e", 0.401, 0.25, 0.159], ["Pt", "2e", 0.7195, 0.25, 0.4843], ["Ga", "2e", 0.1797, 0.25, 0.6216], ["Ga", "2e", 0.4283, 0.25, 0.4327], ["Ga", "2e", 0.4627, 0.25, 0.902], ["Ga", "2e", 0.6914, 0.25, 0.2117], ["Ga", "2e", 0.7051, 0.25, 0.7498], ["Ga", "2e", 0.897, 0.25, 0.9645]]}}, "values": {"formation_energy_eV_per_atom": -0.773, "energy_above_hull_meV_per_atom": 42, "cohesive_energy_eV_per_atom": 4.57, "band_gap_eV": 0.0, "states_at_fermi_level_per_eV_per_atom": 0.32, "unenhanced_sommerfeld_coefficient_mJ_per_K2_per_mol_of_atoms": 0.75, "density_g_per_cm3": 10.43, "volume_Å3_per_atom": 18.19, "magnetic_order": "none", "formation_energy_with_spin_orbit_eV_per_atom": -0.761, "band_gap_with_spin_orbit_eV": 0.0, "states_at_fermi_level_with_spin_orbit_per_eV_per_atom": 0.33, "dimensions_of_bonding": 3, "is_polar": false, "nearest_neighbours_Å": {"Pt–Ga": 2.5, "Ga–Ga": 2.6, "La–Ga": 3.11}, "neighbours": {"La": "10 Ga at 3.11 to 3.53 Å and 6 Pt at 3.43 to 3.57 Å", "Pt1": "7 Ga at 2.55 to 2.69 Å, 1 Pt at 3.09 Å and 2 La at 3.49 Å", "Pt2": "7 Ga at 2.50 to 2.61 Å, 1 Pt at 3.09 Å and 1 La at 3.43 Å", "Pt3": "7 Ga at 2.52 to 2.67 Å and 3 La (1 at 3.55 and 2 at 3.57 Å)", "Ga1": "3 Pt (2 at 2.55 and 1 at 2.62 Å), 3 Ga (2 at 2.86 and 1 at 2.87 Å) and 3 La (2 at 3.16 and 1 at 3.24 Å)", "Ga2 and Ga4": "4 Pt at 2.56 to 2.69 Å, 6 Ga at 2.76 to 3.22 Å and 1 La at 3.31 to 3.53 Å", "Ga3": "4 Pt (1 at 2.50 and 3 at 2.55 Å) and 5 Ga (1 at 2.64, 2 at 2.76 and 2 at 2.89 Å)", "Ga5": "3 Pt (1 at 2.52 and 2 at 2.53 Å), 4 Ga (1 at 2.60, 1 at 2.64 and 2 at 2.97 Å) and 2 La at 3.11 Å", "Ga6": "4 Ga (1 at 2.60, 2 at 2.90 and 1 at 3.01 Å), 3 Pt at 2.61 Å and 3 La (2 at 3.32 and 1 at 3.38 Å)"}, "lowest_mixture_of_other_formulas": [{"formula": "LaPt3Ga5", "space_group": "Pnma", "share_of_atoms": 0.45, "formation_energy_eV_per_atom": -0.878, "structure_is_by_analogy": true}, {"formula": "PtGa2", "space_group": "Fm-3m", "share_of_atoms": 0.3, "formation_energy_eV_per_atom": -0.63, "structure_is_from": "the Materials Project"}, {"formula": "LaPtGa3", "space_group": "Cmcm", "share_of_atoms": 0.25, "formation_energy_eV_per_atom": -0.922, "structure_is_by_analogy": true}], "energy_above_that_mixture_meV_per_atom": 42}, "notes_on_the_results": {"notes": ["No lower state came from starting with parallel spins."]}, "run_times": {"relaxation_and_ground_state": ["The learned potential PET-MAD, first guess at the structure, which DFT may not use (20 atoms): 16 s on 4 vCPUs (AMD EPYC).", "Our DFT code, r²SCAN single point (20 atoms, 24 k-points, spin-polarised): 42 s on 4 vCPUs (Intel Xeon).", "Our DFT code, r²SCAN single point, 4 runs (20 atoms): from 15 s (90 k-points, light settings) to 41 s (252 k-points) on 16 vCPUs (Intel Xeon), summing to 1.9 min.", "Our DFT code, r²SCAN relaxation (20 atoms, 108 k-points, 5 steps): 28 s on 16 vCPUs (Intel Xeon).", "Our DFT code, r²SCAN single point with band energies (20 atoms, 126 k-points, bands at 170 k-points): 68 s on 16 vCPUs (Intel Xeon).", "Our DFT code, r²SCAN single point with density of states (20 atoms, 72 k-points, 576-point k-mesh for the density of states): 41 s on 16 vCPUs (Intel Xeon).", "Our DFT code, r²SCAN+SOC single point with density of states (20 atoms, 72 k-points, 576-point k-mesh for the density of states): 3.3 min on 16 vCPUs (Intel Xeon).", "Together these used 2.1 vCPU-hours."]}}